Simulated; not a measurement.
{"formula": "Sr3Ti2O7", "space_group": "I4/mmm", "property": "dielectric response", "method": {"name": "r²SCAN perturbation theory, at 0 K", "program": "dft", "known_error": "In our tests against measurements, in r²SCAN, electronic permittivities under 5, in transition metals' compounds, were typically 10% off (4 crystals), and static ones over 40 were from 6 to 130% too high, the largest worst (8, mostly measured at room temperature)."}, "notes": ["The indices and the reflectance, at normal incidence, hold well below the gap and above the vibrations, and the polarisability is by Clausius and Mossotti's relation. A single permittivity is a mean over directions, and the single index and the reflectance follow from the mean electronic permittivity. The principal indices are listed lowest first, and the birefringence is their spread.", "Tensors have x along a and y in the plane of a and b, and a Born tensor is that of the atom at its site's listed position, with a row for each direction of the field. An element's sites are numbered in the structure's order.", "The listed frequencies are harmonic, at Γ and transverse, with each degenerate set given once. Stability away from Γ wasn't calculated.", "The remaining notes are on the crystal's structure and ground state.", "The gap in r²SCAN is typically 20 to 30% too narrow, by our tests."], "values": {"static_permittivity": 133, "electronic_permittivity": 4.91, "ionic_permittivity": 128, "refractive_index": 2.22, "principal_refractive_indices": [2.185, 2.231, 2.231], "birefringence": 0.046, "reflectance_below_the_gap": 0.143, "electronic_polarisability_Å3_per_formula_unit": 20.9, "static_permittivity_tensor": [[186, 0, 0], [0, 186, 0], [0, 0, 28.0]], "electronic_permittivity_tensor": [[4.98, 0, 0], [0, 4.98, 0], [0, 0, 4.78]], "born_charges_e": [{"site": "Sr1", "mean": 2.43, "tensor": [[2.55, 0, 0], [0, 2.55, 0], [0, 0, 2.19]]}, {"site": "Sr2", "mean": 2.53, "tensor": [[2.35, 0, 0], [0, 2.35, 0], [0, 0, 2.88]]}, {"site": "Ti", "mean": 6.54, "tensor": [[6.91, 0, 0], [0, 6.91, 0], [0, 0, 5.79]]}, {"site": "O1", "mean": -2.92, "tensor": [[-2.02, 0, 0], [0, -2.02, 0], [0, 0, -4.74]]}, {"site": "O2", "mean": -2.71, "tensor": [[-2.02, 0, 0], [0, -2.02, 0], [0, 0, -4.08]]}, {"site": "O3", "mean": -3.05, "tensor": [[-5.49, 0, 0], [0, -2.01, 0], [0, 0, -1.66]]}], "infrared_active_frequencies_cm-1": [93, 113, 166, 175, 194, 237, 299, 307, 498, 540, 689], "permittivity_that_each_adds": [72.8, 43.3, 0.01, 3.34, 2.6, 0.32, 0.0, 4.94, 0.17, 0.8, 0.02], "other_optical_frequencies_cm-1": [85, 166, 173, 180, 241, 263, 290, 308, 494, 526, 627], "highest_polar_longitudinal_frequency_cm-1": 742}, "measured": ["The measured static permittivity is 57.9, a mean over directions, at room temperature, on a polycrystal (quoted by Orloff et al., arXiv:0902.1572, 2009).", "A static permittivity can change greatly with temperature where a phonon is soft.", "Measured: electronic permittivity 4.7 (powder, infrared reflectivity fit).", "Measured: static permittivity 57.9 (Ruddlesden-Popper n=2, ceramic, 300 K, dielectric measurement).", "Measured: static permittivity 58 (ceramic, microwave frequency)."], "structure": {"cell": {"a": 3.903, "c": 20.343}, "sites": [["Sr", "2a", 0, 0, 0], ["Sr", "4e", 0, 0, 0.1843], ["Ti", "4e", 0, 0, 0.4024], ["O", "2b", 0, 0, 0.5], ["O", "4e", 0, 0, 0.3065], ["O", "8g", 0, 0.5, 0.0961]], "relaxed_in": "r²SCAN", "starting_structure": "a measured one from the Crystallography Open Database"}, "ground_state": {"method": "r²SCAN", "program": "dft", "energy_above_hull_meV_per_atom": 0, "magnetic_order": "none"}, "notes_on_the_results": {"notes": ["Of the 128 that the ions add to the mean permittivity, 72.8 comes from the vibration at 93 cm⁻¹ (kinetic energy 54% Sr and 37% O) and 43.3 from that at 113 cm⁻¹ (57% Sr and 38% O). The polar vibrations' mean frequency, weighted by what each adds and taken over inverse squares, is 103 cm⁻¹.", "The lowest optical vibration's kinetic energy is 67% Sr and 30% Ti, and the highest one's 98% O.", "The structure's symmetry forbids piezoelectricity."]}, "run_times": {"this_property": ["r²SCAN DFPT Γ-point phonons, permittivity and Born charges with their ground state (12 atoms, 100 k-points, 240-point k-mesh for the field's response in a reduced basis): 6.0 min on 16 vCPUs (AMD EPYC)."]}}